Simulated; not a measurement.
{"material": "amorphous Fe₆₈B₁₂Ni₁₂C₈", "nominal_atomic_percent": {"B": 12.0, "C": 8.0, "Fe": 68.0, "Ni": 12.0}, "how_its_cells_were_made": "The learned potential PET-OMat-S 1.0 cooled 4 melts of about 100 atoms (starting temperature 2600 to 2900 K) at 71 to 80 K/ps, with its pressure corrected to DFT's, to 45% of their starting temperature, and then to 300 K in a few ps. VASP, in r²SCAN at one k-point, with collinear spin from a ferromagnetic start, then relaxed each glass's atoms and volume at 0 K. So fast a quench leaves more disorder than a real glass has, and the composition may really crystallise or unmix.", "cell": "Number 1 of 4. One cell's values scatter about the glass's.", "atoms_in_the_cell": {"B": 12, "C": 8, "Fe": 68, "Ni": 12}, "structure": {"method": "A learned potential's quench, relaxed in r²SCAN by VASP.", "cubic_cell_side_angstrom": 10.146, "positions_angstrom": {"B": [[1.69, 7.67, 4.03], [3.55, 9.85, 5.84], [9.08, 9.77, 7.06], [6.64, 3.92, 5.6], [1.54, 8.26, 7.93], [4.0, 6.8, 9.53], [7.66, 7.76, 5.03], [4.87, 6.68, 4.29], [6.35, 2.76, 4.3], [1.64, 3.91, 2.75], [2.45, 9.89, 1.68], [3.59, 6.2, 1.06]], "C": [[7.66, 4.83, 1.93], [0.41, 4.43, 0.03], [9.26, 2.11, 1.72], [0.35, 4.68, 6.25], [5.3, 3.18, 8.6], [0.5, 7.21, 1.12], [8.36, 3.63, 8.3], [6.17, 1.16, 1.7]], "Fe": [[8.61, 4.04, 6.35], [4.78, 4.84, 9.62], [6.8, 6.65, 3.36], [0.88, 9.47, 3.25], [0.48, 2.18, 3.3], [7.44, 4.99, 10.0], [5.79, 6.41, 8.12], [2.28, 4.93, 9.41], [4.63, 3.57, 6.53], [2.26, 4.22, 7.01], [7.4, 2.81, 2.11], [0.71, 6.36, 7.52], [5.15, 4.44, 4.15], [3.23, 1.04, 0.14], [4.63, 0.02, 2.25], [1.37, 5.53, 1.41], [3.1, 6.62, 7.69], [5.79, 6.96, 0.48], [7.78, 9.94, 5.47], [0.1, 6.66, 3.18], [7.24, 8.04, 6.98], [8.97, 1.74, 7.26], [8.49, 2.36, 4.64], [2.79, 3.4, 4.51], [5.52, 10.01, 6.4], [4.57, 7.86, 6.17], [1.23, 1.81, 8.69], [8.37, 6.61, 1.57], [1.5, 9.55, 9.68], [1.47, 6.06, 5.32], [8.84, 0.52, 2.91], [3.28, 9.57, 7.98], [6.83, 8.9, 1.83], [9.8, 6.2, 9.82], [5.86, 8.66, 4.34], [9.94, 0.48, 5.12], [2.69, 1.64, 2.6], [0.59, 0.87, 1.13], [7.97, 0.79, 0.73], [1.55, 3.02, 0.72], [0.11, 4.09, 8.24], [9.54, 8.77, 1.11], [9.28, 2.79, 9.97], [7.8, 4.56, 3.88], [2.95, 1.66, 6.82], [8.33, 6.04, 7.87], [3.87, 8.7, 0.41], [4.97, 2.51, 2.72], [7.69, 7.97, 9.61], [6.44, 6.04, 5.73], [0.74, 2.6, 5.99], [6.61, 4.2, 7.71], [9.92, 8.3, 5.61], [7.13, 2.23, 8.98], [2.19, 8.29, 5.94], [2.06, 0.8, 4.83], [4.95, 1.25, 8.23], [4.48, 1.39, 4.76], [3.39, 2.99, 8.83], [8.99, 6.17, 5.4], [9.52, 4.17, 1.89], [2.91, 5.9, 3.3], [7.26, 0.02, 8.14], [5.75, 4.93, 1.85], [5.36, 2.58, 0.42], [2.11, 7.87, 1.96], [6.62, 0.79, 3.64], [3.31, 9.07, 3.86]], "Ni": [[9.47, 0.33, 9.15], [5.78, 0.15, 0.05], [5.34, 8.61, 8.57], [9.66, 8.29, 8.23], [3.78, 5.67, 5.65], [8.6, 8.41, 3.48], [0.16, 4.32, 4.28], [6.66, 1.96, 6.24], [4.62, 7.5, 2.46], [0.93, 10.13, 7.18], [1.95, 7.26, 9.72], [3.45, 4.11, 1.69]]}}, "density": {"method": "The volume that VASP's r²SCAN gave after the learned potential's quench.", "known_error": "Against 31 measured amorphous metals it was 3% high on average, and its root-mean-square error in a change was 9%.", "g_per_cm3": 7.52}}